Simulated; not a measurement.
{"formula": "CrPS4", "space_group": "C2/m", "property": "band gap and magnetic moments under pressure", "method": {"name": "r²SCAN+rVV10, from cells of slightly less and more volume with the shape and atoms relaxed, at 0 K", "program": "dft", "known_error": "In our tests of r²SCAN on nine mostly stiff crystals without moments, the gap's dE/d ln V was on average 1.0 eV from the measured one and its dE/dP 7 meV per GPa, though a soft crystal's error per GPa can be many times that, and those tests say nothing of a magnet's slopes."}, "notes": ["Its molecules, chains or layers are only weakly bound to one another, so the modulus, and any slope per GPa, is rough.", "The remaining notes are on the crystal's structure and ground state.", "Without a U, the gap in r²SCAN+rVV10 of a compound with moments on an open d shell can be several times too narrow.", "r²SCAN+rVV10 can choose the wrong magnetic order, or give one to a crystal that really has none."], "caution": "Some of these results are doubtful; see the notes after them.", "structure": {"cell": {"a": 10.879, "b": 7.267, "c": 6.15, "beta": 92.06}, "sites": [["Cr", "4g", 0, 0.2453, 0], ["P", "4i", 0.2024, 0, 0.8359], ["S", "4i", 0.1294, 0, 0.1457], ["S", "4i", 0.3935, 0, 0.8097], ["S", "8j", 0.1343, 0.2335, 0.7013]], "relaxed_in": "r²SCAN+rVV10", "starting_structure": "a measured one from the Crystallography Open Database"}, "values": {"gap_slope_with_pressure_meV_per_GPa": -34.1, "gap_slope_with_log_volume_eV": 0.86, "least_direct_gap_slope_with_log_volume_eV": 0.86, "log_moment_slope_with_log_volume": 0.12, "hydrostatic_bulk_modulus_GPa": 25.4}, "ground_state": {"method": "r²SCAN+rVV10", "program": "dft", "energy_above_hull_meV_per_atom": 0, "band_gap_eV": 1.34, "magnetic_order": "antiferromagnetic"}, "notes_on_the_results": {"notes": ["With 2% less and more volume (steps of 0.02 in ln V), and the shape and atoms relaxed, in the same magnetic order, the pressure changes by +0.56 and −0.45 GPa, which is a bulk modulus of 25.4 GPa. Each 1% of volume changes a by 0.07%, b by 0.16% and c by 0.76%, and the angles too.", "The r²SCAN+rVV10 gap changes by −17 meV when squeezed and by +18 meV when stretched, so dE/d ln V is 0.86 eV and dE/dP is −34.1 meV per GPa.", "The gap stays direct, so the least direct gap has nearly the same slope.", "The integral of the spin density's size, which is 0.58 μB per atom, changes by −0.25% when squeezed and by +0.24% when stretched, so d ln m/d ln V is 0.12.", "A slope of under 1 eV in the volume is within the method's error, so even its sign is unsure.", "The remaining notes are on the crystal's structure and ground state.", "The crystal's relaxation began in space group C2 with 12 atoms in the primitive cell, and ended within 0.03 Å of the higher symmetry of space group C2/m."]}, "run_times": {"this_property": ["r²SCAN+rVV10 relaxation in a fixed cell, 7 runs (24 atoms, 96 k-points, spin-polarised): from 28 s (1 step) to 69 s (6 steps) on 16 vCPUs, summing to 5.5 min.", "r²SCAN+rVV10 single point with band energies, 3 runs (24 atoms, 96 k-points, bands at 35 k-points, spin-polarised): 17 to 31 s each on 16 vCPUs (AMD EPYC), summing to 71 s.", "Together these used 1.8 vCPU-hours."]}}